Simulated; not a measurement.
{"formula": "LiC2O2", "space_group": "C2/m", "property": "point defect", "of": {"defect": "O vacancy", "site": ["O", "4h", 0, 0.2597, 0.5]}, "method": {"name": "r²SCAN supercell at one k-point, searched from several starting structures in PBEsol, corrected for its size, and set against HSE06's band edges", "program": "VASP 6.6.1, with our DFT code for the band edges and the permittivity, and pydefect 0.10.1 for the correction", "known_error": "Seven anion vacancies' levels were 0.6 eV from measured ones on average; formation energies were 0.5 eV off for Schottky and Frenkel pairs, nearly all in halides, and a like calculation of neutral oxygen vacancies was 0.8 eV off."}, "notes": ["The remaining notes are on the crystal's structure and ground state.", "The gap in r²SCAN is typically 20 to 30% too narrow, by our tests."], "caution": "Some of these results are doubtful; see the notes after them.", "values": {"host_band_gap_eV": 3.7, "stable_charges": [0], "transition_levels": [], "formation_energy_with_fermi_level_at_valence_band_top_eV": {"0": 2.43}, "formation_energy_with_fermi_level_in_mid_gap_eV": 2.43, "growth_for_these_energies": {"favours_the_defect": "most", "chemical_potentials_from_elements_at_0_K_eV": {"O": -2.05}, "in_equilibrium_with": ["the phases into which the crystal would decompose, in its place", "elemental C", "solid CO₂ from the Materials Project"]}}, "structure": {"cell": {"a": 7.126, "b": 9.53, "c": 3.294, "beta": 101.2}, "sites": [["Li", "4g", 0, 0.1459, 0], ["C", "4h", 0, 0.3914, 0.5], ["C", "4i", 0.3603, 0, 0.334], ["O", "4h", 0, 0.2597, 0.5], ["O", "4i", 0.1925, 0, 0.1342]], "relaxed_in": "r²SCAN", "starting_structure": "a calculated one from the Materials Project"}, "ground_state": {"method": "r²SCAN", "program": "our DFT code", "energy_above_hull_meV_per_atom": 294, "magnetic_order": "none"}, "notes_on_the_results": {"notes": ["Charges from +2 to −2 were calculated, in a supercell of 80 atoms whose images lie 9.5 Å apart. There, at one mean-value k-point, away from Γ, VASP relaxed eight defect structures with PBEsol, and then, with r²SCAN, the best at each charge that the defect held. A relaxation stops, often at its first step in the second functional, once it is predicted to gain under 4 meV more in the first or 8 meV in the second, and that gain is counted. One that runs out of steps may have up to 50 meV left. The size correction (after Kumagai and Oba) uses a static permittivity of 3.7 to 6.2 by axis. Of two sites it is on the one that is lowest at a charge of 0, by 0.03 eV in PBEsol. Its other charges were started only there, and on another site its levels may differ.", "Aligned by the mean electrostatic potential, HSE06's valence-band top lies 0.76 eV below r²SCAN's, and its conduction-band bottom 0.39 eV above r²SCAN's, whose gap is 2.55 eV with the supercell's settings. Unless it is said below, a deep level stays put while those edges move, so its depth changes by that edge's shift.", "The defect is neutral at every Fermi level, with no level in the gap.", "At a charge of 0, its nearest C (at first 1.25 Å away) moves about 0.25 Å inwards.", "These energies put the crystal 294 meV per atom above its competing phases of other formulas, so it is taken as level with them, which narrows the chemical potentials' range or fixes them.", "These further numbers aren't settled. A state at a charge of −1 isn't counted, since a carrier is too loosely held for this method to be trusted on its energy. If it is counted, then by r²SCAN's own states, at 0 and −1, (0/−1) lies 0.04 eV below the conduction-band bottom. A carrier in a wide orbital is counted from its band edge there, and moves with it from r²SCAN to HSE06. The energy of so spread an electron depends on the cell. At its one k-point, the perfect crystal's lowest empty level lies 0.00 eV above the conduction-band bottom.", "O₂ is taken as no richer than at 1000 K and 1 bar, and all else is at 0 K. No growth is in equilibrium with so unstable a crystal. Its own atoms' chemical potentials are on average 0.29 eV higher than those that are used, and one element's may be many times that, which would shift the formation energies, but not the levels.", "HSE06 often makes so wide a gap too narrow, by a few tenths of an eV or, in the widest, by over 2 eV, so levels may lie further from one edge or both than is given, and one just inside the true gap may be missed. The edges' error also passes into the formation energies of charged states, and of those with a shallow or localised carrier."]}, "run_times": {"this_property": ["Our DFT code, r²SCAN single point (10 atoms, 96 k-points): 6 s on 4 vCPUs (Intel Xeon).", "Our DFT code, HSE06 single point with band energies (10 atoms, 96 k-points, bands at 2 k-points): 62 s on 16 vCPUs (Intel Xeon).", "Our DFT code, r²SCAN single point with band energies (10 atoms, 175 k-points, bands at 4 k-points): 7 s on 4 vCPUs (Intel Xeon).", "Our DFT code, r²SCAN DFPT Γ-point phonons, permittivity and Born charges with their ground state (10 atoms, 144 k-points, further k-points of its own for the field's response): 14 s on 16 vCPUs (Intel Xeon).", "pydefect, finite-size charge corrections, 7 runs: 2 to 3 s each on 4 vCPUs, summing to 20 s.", "Its runs, timed or not, include those on the perfect crystal, and any on an element, but not those behind its hull of competing phases."]}}